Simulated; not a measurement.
{"formula": "La2ZnSb", "space_group": "Amm2", "property": "Bader charges", "method": {"name": "r²SCAN+rVV10, with Bader's analysis of the density", "program": "our DFT code", "known_error": "In our tests on over 100 crystals, our DFT code's and VASP's mean charges of an element differed by 0.01 e in the median, and by about 0.3 e at most, in perchlorates, where our DFT code's match a calculation with all the electrons."}, "notes": ["A Bader charge is not an oxidation state: in a salt it's usually smaller, and in an alloy it also counts how the atoms share the space.", "Our own script averages the atoms' charges, and gives any maximum of the density on a bond between two like atoms of a non-metal or metalloid to those atoms.", "Electrons between the atoms, as in an electride, count as an atom's unless the density has a maximum there.", "The values leave out spin–orbit coupling.", "The remaining notes are on the crystal's structure and ground state.", "r²SCAN+rVV10 can give a metal moments that are too large, or that the real one lacks, and can choose the wrong order."], "values": {"mean_charges_e": {"La": 1.23, "Zn": -0.93, "Sb": -1.52}, "mean_basin_volumes_Å3": {"La": 27.1, "Zn": 26.8, "Sb": 36.8}}, "structure": {"cell": {"a": 4.35, "b": 4.566, "c": 11.868}, "sites": [["La", "2a", 0, 0, 0], ["La", "2b", 0.5, 0, 0.2908], ["Zn", "2a", 0, 0, 0.7306], ["Sb", "2b", 0.5, 0, 0.5771]], "relaxed_in": "r²SCAN+rVV10", "starting_structure": "a calculated one from the Alexandria database"}, "ground_state": {"method": "r²SCAN+rVV10", "program": "our DFT code", "energy_above_hull_meV_per_atom": 80, "magnetic_order": "antiferromagnetic"}, "run_times": {"this_property": ["Our DFT code, r²SCAN+rVV10 single point with Bader charges (8 atoms, 880 k-points, spin-polarised): 82 s on 16 vCPUs (AMD EPYC)."]}}